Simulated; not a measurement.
{"formula": "CeScSb", "space_group": "I4/mmm", "property": "Mössbauer parameters", "of": {"nucleus": "121Sb"}, "method": {"name": "r²SCAN+rVV10", "program": "dft", "known_error": "In our tests its isomer shifts missed 16 measured ones by 0.5 mm/s on average, and its quadrupole couplings missed 83 measured ones of various elements, three of them Sb's, by 10% in the median."}, "notes": ["The parameters are for atoms at rest. Velocities are for the γ ray of 37.13 keV. The coupling is eQVzz, for the ground level's tabulated quadrupole moment Q of −543 mb (Stone, IAEA, INDC(NDS)-0833, 2021).", "The hyperfine field rests on the calculated magnetic order, leaves out its orbital and dipolar parts, and isn't given as a value. At Sb in Pd₂MnSb it was 15% too large (Phys. Rev. C 13, OSTI 7362589).", "The isomer shift is against InSb, from the density at the nucleus by a straight line that is fitted to the measured shifts of 16 sites. In our tests that line put InSb itself at +0.47 mm/s, and not at zero. How well it ranks similar crystals hasn't been tested.", "Spin–orbit coupling is left out, which can move the gradients at and beside Ce and Sb. In our tests it moved some heavy elements' by next to nothing, and Bi's in Bi₂Se₃ by over half.", "The gradients are those of the magnetic state, whose order, uneven filling of the orbitals or slight distortion can give a site a gradient or an asymmetry that the structure's symmetry forbids.", "The remaining notes are on the crystal's structure and ground state.", "r²SCAN leaves the 4f electron of trivalent Ce at the Fermi level, which can make an insulator a metal. A partly filled 4f shell has several states in r²SCAN, and a calculation can end in one that is up to 0.1 eV per atom above the lowest.", "r²SCAN+rVV10 can give a metal moments that are too large, or that the real one lacks, and can choose the wrong order."], "caution": "The crystal's structure or ground state is in some doubt; see the notes after the results.", "values": {"sites": {"Sb": {"isomer_shift_mm_per_s": 1.73, "quadrupole_coupling_mm_per_s": -0.4, "Vzz_1e21_V_per_m2": 0.92, "asymmetry": 0, "Vzz_axis": "along c (towards a neighbouring Ce)", "contact_hyperfine_field_T": null}}}, "structure": {"cell": {"a": 4.446, "c": 16.945}, "sites": [["Ce", "4e", 0, 0, 0.1787], ["Sc", "4c", 0, 0.5, 0], ["Sb", "4e", 0, 0, 0.3768]], "relaxed_in": "r²SCAN+rVV10", "starting_structure": "a calculated one from the Materials Project"}, "ground_state": {"method": "r²SCAN+rVV10", "program": "dft", "energy_above_hull_meV_per_atom": 0, "magnetic_order": "ferromagnetic"}, "notes_on_the_results": {"notes": ["At Sb the calculation gives a contact hyperfine field of −15.1 T, counted as positive along the crystal's net spin moment.", "By Löwdin's projections, Sb's valence shell holds 1.51 s and 3.93 p electrons, of which the p orbital along the axis of Vzz holds 1.32 electrons, and the two across it 1.30 each on average. These counts move charge from anions to cations, so they compare only between sites with like neighbours, and to about 0.03 electron. In our tests an imbalance of under 0.2 electron followed the gradient poorly. In a few test crystals an s electron was worth about −19 mm/s of shift, and a p electron +1.", "The remaining notes are on the crystal's structure and ground state.", "An estimate puts this formula's other structure higher. It rests on a stored DFT result in the DFT code's r²SCAN, shifted by a fit to the scale of the DFT code's r²SCAN+rVV10. Only the shift depends on a structure that a learned potential relaxed.", "A further run with spin–orbit coupling ended with markedly other moments than the ground state's, which may or may not be the coupling's doing."]}, "run_times": {"this_property": ["r²SCAN+rVV10 single point with electric field gradients, 2 runs (6 atoms, spin-polarised): 54 s (1,125 k-points) and 91 s (2,352 k-points) on 16 vCPUs (AMD EPYC).", "r²SCAN+rVV10 single point (6 atoms, 512 k-points, spin-polarised): 2.1 min on 4 vCPUs (AMD EPYC).", "Together these used 47 vCPU-minutes."]}}